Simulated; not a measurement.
{"formula": "Ag2Au2Sb", "space_group": "P4/mbm", "property": "Mössbauer parameters", "of": {"nucleus": "197Au"}, "method": {"name": "r²SCAN", "program": "dft", "known_error": "Those of linear gold(I) were 11 to 38% too small, and those of square-planar gold(III) up to 1.9 mm/s off, most of all where the measured one is near zero."}, "notes": ["Spin–orbit coupling is left out, which can move the gradients at and beside Au and Sb. In our tests it moved some heavy elements' by next to nothing, and Bi's in Bi₂Se₃ by over half."], "caution": "The crystal's structure or ground state is in some doubt; see the notes after the results.", "structure": {"cell": {"a": 8.056, "c": 3.049}, "sites": [["Ag", "4g", 0.1249, 0.6249, 0], ["Au", "4h", 0.3287, 0.8287, 0.5], ["Sb", "2b", 0, 0, 0.5]], "relaxed_in": "r²SCAN", "starting_structure": "a calculated one from the Alexandria database"}, "values": {"sites": {"Au": {"isomer_shift_mm_per_s": null, "quadrupole_splitting_mm_per_s": 0.62, "Vzz_1e21_V_per_m2": 5.6, "asymmetry": 0.48, "Vzz_axis": "at right angles to c"}}}, "ground_state": {"method": "r²SCAN", "program": "dft", "energy_above_hull_meV_per_atom": 98, "magnetic_order": "none"}, "notes_on_the_results": {"notes": ["The parameters are for atoms at rest. Velocities are for the γ ray of 77.3 keV. The splitting has the sign of eQVzz, for the ground level's tabulated quadrupole moment Q of +547 mb (Stone, IAEA, INDC(NDS)-0833, 2021).", "At Au the isomer shift comes out as +2.00 mm/s.", "At Au, a coarser mesh of k-points changes the quadrupole splitting by 0.08 mm/s.", "By Löwdin's projections in the DFT code, Au's d orbitals hold 9.77 electrons, and dxy + dx²−y² − (dxz + dyz)/2 − dz² is +0.05, with z along the axis of Vzz. These counts move charge from anions to cations, so they compare only between sites with like neighbours, and to about 0.03 electron. A positive imbalance makes Vzz more positive, but uneven p orbitals, which aren't counted, often outweigh it.", "The isomer shift is against a source in Pt, from the density at the nucleus by a straight line that is fitted to the measured shifts of 12 sites. It misses those by nearly a fifth of their range, so the shift isn't given as a value.", "The remaining notes are on the crystal's structure and ground state.", "The crystal's relaxation moved far from the starting structure."]}, "run_times": {"this_property": ["r²SCAN single point with electric field gradients (10 atoms, 1,900 k-points): 2.2 min on 4 vCPUs (Intel Xeon).", "r²SCAN single point with electric field gradients on a coarser k-mesh as a check (10 atoms, 936 k-points): 72 s on 4 vCPUs (Intel Xeon).", "r²SCAN single point (10 atoms, 450 k-points): 38 s on 4 vCPUs (Intel Xeon).", "Together these used 16 vCPU-minutes."]}}